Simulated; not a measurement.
{"material": "amorphous Ta₂Zr₂O₉ on Ge₇Sn", "family": "amorphous insulators on silicon, germanium and other cubic channels", "design": {"channel": "Ge7Sn", "host": "Ta", "guest": "Zr", "share": 0.5, "nitrogen": 0}, "what": "one periodic stack of amorphous Ta₂Zr₂O₉ and Ge₇Sn(001), with two interfaces", "formula": "Sn12Ta20Zr20Ge76O106", "method": "A stack is periodic, with two abrupt interfaces on Ge₇Sn(001), and has no native oxide, interlayer, hydrogen or fixed charge. The insulator has just enough extra anions to take the electrons of the faces' cut bonds. The channel is an unstrained, ordered cell of eight atoms, and not a random alloy. The insulator was melted and quenched between the faces by the learned potential PET-MAD, with every mass set to 25 u, under restraints that keep the channel whole, its back bonds free of anions, the anions apart and the film unpolarised. Then r²SCAN relaxed it for up to about eight steps at one k-point, with the channel's inner planes held, and lined up the two sides by the potentials at their atoms. The insulator's edges are medians over 6 cells of the glass alone, which PET-MAD quenched and r²SCAN relaxed. They are from PBE0 with 1/ε∞ of exact exchange, in one snapshot of PET-MAD's zero-point and 300 K vibrations. The channel's edges are HSE06's at r²SCAN's lattice, with the valence edge raised as spin–orbit coupling raises r²SCAN's. The code is our DFT code, but for the channel's lattice and spin–orbit shift and the glass's ε∞, which are VASP's.", "check_against_measurements": {"summary": "This method failed its check, against internal photoemission from one group on 12 channels and photoemission from seven groups on silicon. Between channels, a change in the insulator's conduction edge over the channel's valence edge was 0.68 eV off (root mean square), where 0.5 was allowed and predicting no change gives 0.70. A change of insulator was 0.69 eV off for electrons, against 0.64, and 0.87 for holes, against 0.92. Without silica, both were about twice as far off as predicting no change. Against internal photoemission, the conduction edges of insulators other than silica lay 0.5 eV too low on silicon, on average, and 0.5 eV too high on germanium. Barriers for holes were 0.7 eV too high on average, and Al₂O₃'s and HfO₂'s on silicon 0.9 to 2.3 eV too high. Nine of the alloy channels weren't compared, SiGe among them. The channel's gap, which the barrier for electrons subtracts, is unchecked, as are the density, the permittivity and the bonds.", "properties": {}}, "caveats": ["The potential feels no long-range field, and it sets where the ions near the interface end up, and so the interface's dipole. Melting eight pairs again in r²SCAN moved their mean barriers by up to 0.7 eV, and the standard errors leave that out.", "A stack has a gap if r²SCAN gives it over 0.3 eV at its one k-point. The others are averaged in, and the mean is unsound if they are the majority.", "By our own rule, a cell is partly crystallised if its cations' strongest Bragg peak is over half a perfect crystal's. Glassy ones have 0.15 to 0.4 of it, and some lie between.", "The hybrid's gaps of these glasses can miss those of real films by about 2 eV either way. Silica's is 9.9 eV against a measured 8.9 (Afanas'ev and Stesmans, 2000)."], "caution": "Some of these results are doubtful; see the notes after them.", "this_stack": {"electron_barrier_ev": 2.599, "hole_barrier_ev": 2.935, "r2scan_gap_at_one_k_point_ev": 0.546}, "mean_of_all_stacks": {"electron_barrier_ev": 2.338, "hole_barrier_ev": 3.195, "percent_with_a_gap": 90.0}, "partly_crystallised": false, "strongest_bragg_peak_of_the_cations": 0.204, "mean_atom_of_the_channel_faces": {"bonds_to_insulator_anions": 2.0, "bonds_to_insulator_cations": 0.0, "bonds_along_the_face": 0.0, "share_with_under_four_bonds": 0.062}, "largest_force_left_ev_angstrom": 0.092, "quench_ps": 13.8, "structure_from_learned_potential": {"lattice_angstrom": [[11.592, 0.0, 0.0], [0.0, 11.592, 0.0], [0.0, 0.0, 32.774]], "sites_fractional": [["Ge", 0.0357, 0.0237, 0.4462], ["Ge", 0.2302, 0.2447, 0.4384], ["Ge", 0.0425, 0.535, 0.45], ["Ge", 0.2267, 0.7612, 0.4413], ["Ge", 0.5244, 0.0072, 0.4548], ["Ge", 0.7117, 0.2369, 0.4399], ["Ge", 0.5341, 0.5208, 0.4393], ["Ge", 0.7337, 0.7621, 0.4456], ["Ge", 0.122, 0.3877, 0.3985], ["Sn", 0.3877, 0.1159, 0.4023], ["Ge", 0.1167, 0.8839, 0.3954], ["Sn", 0.3717, 0.6316, 0.4009], ["Ge", 0.6239, 0.3778, 0.3924], ["Sn", 0.8763, 0.124, 0.4027], ["Ge", 0.6169, 0.8851, 0.399], ["Sn", 0.8731, 0.6249, 0.405], ["Ge", 0.0009, 0.2578, 0.3553], ["Ge", 0.2496, 0.9995, 0.3539], ["Ge", 0.9972, 0.7514, 0.3548], ["Ge", 0.2488, 0.4992, 0.3537], ["Ge", 0.4991, 0.2521, 0.3526], ["Ge", 0.7485, 0.997, 0.3548], ["Ge", 0.5035, 0.7562, 0.3544], ["Ge", 0.7539, 0.4993, 0.3533], ["Ge", 0.125, 0.125, 0.311], ["Ge", 0.375, 0.375, 0.311], ["Ge", 0.125, 0.625, 0.311], ["Ge", 0.375, 0.875, 0.311], ["Ge", 0.625, 0.125, 0.311], ["Ge", 0.875, 0.375, 0.311], ["Ge", 0.625, 0.625, 0.311], ["Ge", 0.875, 0.875, 0.311], ["Ge", 0.0041, 0.9959, 0.2682], ["Ge", 0.2459, 0.2541, 0.2682], ["Ge", 0.0041, 0.4959, 0.2682], ["Ge", 0.2459, 0.7541, 0.2682], ["Ge", 0.5041, 0.9959, 0.2682], ["Ge", 0.7459, 0.2541, 0.2682], ["Ge", 0.5041, 0.4959, 0.2682], ["Ge", 0.7459, 0.7541, 0.2682], ["Ge", 0.125, 0.375, 0.2225], ["Sn", 0.375, 0.125, 0.2225], ["Ge", 0.125, 0.875, 0.2225], ["Sn", 0.375, 0.625, 0.2225], ["Ge", 0.625, 0.375, 0.2225], ["Sn", 0.875, 0.125, 0.2225], ["Ge", 0.625, 0.875, 0.2225], ["Sn", 0.875, 0.625, 0.2225], ["Ge", 0.0041, 0.2541, 0.1768], ["Ge", 0.2459, 0.9959, 0.1768], ["Ge", 0.0041, 0.7541, 0.1768], ["Ge", 0.2459, 0.4959, 0.1768], ["Ge", 0.5041, 0.2541, 0.1768], ["Ge", 0.7459, 0.9959, 0.1768], ["Ge", 0.5041, 0.7541, 0.1768], ["Ge", 0.7459, 0.4959, 0.1768], ["Ge", 0.125, 0.125, 0.1341], ["Ge", 0.375, 0.375, 0.1341], ["Ge", 0.125, 0.625, 0.1341], ["Ge", 0.375, 0.875, 0.1341], ["Ge", 0.625, 0.125, 0.1341], ["Ge", 0.875, 0.375, 0.1341], ["Ge", 0.625, 0.625, 0.1341], ["Ge", 0.875, 0.875, 0.1341], ["Ge", 0.0126, 0.9889, 0.0897], ["Ge", 0.2428, 0.2583, 0.0894], ["Ge", 0.9903, 0.5084, 0.0913], ["Ge", 0.2696, 0.7304, 0.0917], ["Ge", 0.4944, 0.0076, 0.0928], ["Ge", 0.7573, 0.2442, 0.0892], ["Ge", 0.5168, 0.4838, 0.0893], ["Ge", 0.7438, 0.7569, 0.0889], ["Ge", 0.1111, 0.3839, 0.0494], ["Sn", 0.3713, 0.1297, 0.0416], ["Ge", 0.1507, 0.8616, 0.0517], ["Sn", 0.4015, 0.5961, 0.0355], ["Ge", 0.639, 0.362, 0.0412], ["Sn", 0.8867, 0.1153, 0.0409], ["Ge", 0.6157, 0.8886, 0.05], ["Sn", 0.8643, 0.6282, 0.038], ["Ge", 0.9981, 0.2746, 0.9992], ["Ge", 0.2754, 0.9601, 0.0008], ["Ge", 0.0426, 0.7381, 0.0047], ["Ge", 0.2164, 0.5123, 0.0029], ["Ge", 0.5289, 0.2266, 0.9947], ["Ge", 0.7186, 0.0132, 0.0004], ["Ge", 0.491, 0.7801, 0.0045], ["Ge", 0.7738, 0.4608, 0.9902], ["O", 0.3032, 0.5867, 0.8212], ["Ta", 0.6366, 0.3995, 0.5202], ["O", 0.9501, 0.5226, 0.5928], ["Ta", 0.7149, 0.4155, 0.8823], ["O", 0.1521, 0.0658, 0.6894], ["O", 0.9382, 0.0421, 0.7332], ["Zr", 0.7999, 0.1183, 0.8966], ["Ta", 0.6391, 0.7527, 0.648], ["O", 0.4797, 0.4928, 0.9858], ["O", 0.0866, 0.2683, 0.5602], ["O", 0.0673, 0.5972, 0.847], ["O", 0.2061, 0.4928, 0.5503], ["O", 0.3702, 0.6899, 0.747], ["O", 0.258, 0.3153, 0.4857], ["O", 0.1208, 0.0449, 0.6031], ["O", 0.5104, 0.1961, 0.7529], ["O", 0.531, 0.5094, 0.5628], ["O", 0.3225, 0.4652, 0.6394], ["O", 0.3845, 0.8681, 0.9799], ["Zr", 0.0781, 0.6529, 0.9089], ["O", 0.7431, 0.7239, 0.6913], ["O", 0.7078, 0.9692, 0.7248], ["O", 0.2405, 0.7103, 0.6731], ["O", 0.9719, 0.8125, 0.7012], ["O", 0.268, 0.4433, 0.9578], ["O", 0.6186, 0.8164, 0.8874], ["O", 0.0965, 0.2418, 0.9595], ["O", 0.8314, 0.9352, 0.8776], ["O", 0.6287, 0.1203, 0.9763], ["O", 0.19, 0.2375, 0.6378], ["Zr", 0.8933, 0.5867, 0.8251], ["O", 0.1408, 0.6866, 0.593], ["Zr", 0.7322, 0.5645, 0.7219], ["Ta", 0.2699, 0.7506, 0.6148], ["O", 0.294, 0.9042, 0.6497], ["O", 0.6034, 0.2768, 0.5537], ["O", 0.4124, 0.2296, 0.8259], ["O", 0.5553, 0.9641, 0.81], ["O", 0.7384, 0.3281, 0.4822], ["O", 0.1351, 0.137, 0.4558], ["O", 0.3922, 0.6531, 0.6044], ["O", 0.1368, 0.3688, 0.8457], ["O", 0.6858, 0.3917, 0.7359], ["Ta", 0.6142, 0.3141, 0.7759], ["O", 0.7595, 0.2806, 0.9097], ["O", 0.579, 0.6056, 0.745], ["O", 0.0569, 0.488, 0.9184], ["Zr", 0.8922, 0.8639, 0.5117], ["Ta", 0.781, 0.0335, 0.6032], ["O", 0.7211, 0.5015, 0.9404], ["Ta", 0.2202, 0.3382, 0.541], ["O", 0.8594, 0.8618, 0.4498], ["O", 0.2797, 0.8574, 0.4778], ["O", 0.0423, 0.5666, 0.6789], ["O", 0.1222, 0.6201, 0.7623], ["Zr", 0.015, 0.1881, 0.6093], ["O", 0.0324, 0.8035, 0.9547], ["Ta", 0.234, 0.0563, 0.6422], ["O", 0.488, 0.7697, 0.5238], ["Ta", 0.9468, 0.4762, 0.6473], ["Zr", 0.0506, 0.5883, 0.5492], ["O", 0.4988, 0.8001, 0.6675], ["O", 0.6712, 0.3584, 0.827], ["Zr", 0.1017, 0.7081, 0.7114], ["O", 0.4391, 0.0553, 0.5446], ["O", 0.2397, 0.683, 0.8953], ["Zr", 0.3384, 0.2609, 0.7696], ["O", 0.0163, 0.4848, 0.4989], ["O", 0.8747, 0.41, 0.8556], ["Zr", 0.6715, 0.6806, 0.9197], ["O", 0.0221, 0.2286, 0.8855], ["O", 0.3446, 0.2932, 0.7055], ["O", 0.8636, 0.1624, 0.5824], ["O", 0.6171, 0.1325, 0.4606], ["O", 0.0451, 0.9763, 0.8029], ["Ta", 0.4352, 0.4475, 0.9338], ["O", 0.2372, 0.181, 0.8968], ["Zr", 0.3839, 0.8989, 0.5244], ["Ta", 0.4533, 0.5819, 0.7783], ["O", 0.3288, 0.3836, 0.8921], ["O", 0.5547, 0.4038, 0.8934], ["O", 0.6318, 0.0898, 0.6066], ["Zr", 0.401, 0.2092, 0.8842], ["O", 0.4047, 0.8289, 0.8583], ["O", 0.8236, 0.9573, 0.8034], ["Zr", 0.3596, 0.8247, 0.7081], ["O", 0.4952, 0.3405, 0.6278], ["O", 0.5122, 0.6384, 0.8263], ["O", 0.8074, 0.9396, 0.5588], ["O", 0.3433, 0.2861, 0.5714], ["Ta", 0.9485, 0.8829, 0.8362], ["O", 0.9905, 0.2135, 0.7846], ["Ta", 0.1507, 0.5101, 0.8029], ["O", 0.0511, 0.9423, 0.8837], ["Zr", 0.5743, 0.0292, 0.7549], ["O", 0.817, 0.7359, 0.9421], ["O", 0.1954, 0.8629, 0.7337], ["O", 0.2367, 0.1261, 0.7682], ["O", 0.4635, 0.6034, 0.9091], ["O", 0.9951, 0.4469, 0.7954], ["O", 0.7603, 0.9417, 0.9557], ["O", 0.192, 0.0012, 0.9595], ["Ta", 0.5401, 0.9461, 0.8664], ["O", 0.5856, 0.7248, 0.9685], ["Ta", 0.3352, 0.3053, 0.6507], ["O", 0.292, 0.8607, 0.5726], ["O", 0.5136, 0.4303, 0.4832], ["O", 0.4276, 0.0392, 0.8913], ["O", 0.8047, 0.4944, 0.6699], ["Ta", 0.4761, 0.5075, 0.6169], ["O", 0.9739, 0.3189, 0.6472], ["O", 0.439, 0.9615, 0.7291], ["O", 0.7291, 0.5251, 0.5313], ["O", 0.4741, 0.4137, 0.7757], ["O", 0.4652, 0.2758, 0.9475], ["O", 0.8587, 0.1654, 0.8403], ["O", 0.6572, 0.7259, 0.5912], ["Ta", 0.3791, 0.6761, 0.8655], ["O", 0.746, 0.5813, 0.867], ["O", 0.9771, 0.7282, 0.5285], ["O", 0.9316, 0.0535, 0.9369], ["O", 0.7315, 0.7734, 0.5014], ["O", 0.9488, 0.7538, 0.8822], ["Zr", 0.4933, 0.1718, 0.5833], ["O", 0.0112, 0.9805, 0.496], ["O", 0.8218, 0.5777, 0.7703], ["O", 0.5825, 0.5815, 0.6505], ["Ta", 0.897, 0.8757, 0.9272], ["Ta", 0.9854, 0.3033, 0.8341], ["O", 0.131, 0.6274, 0.9802], ["O", 0.2383, 0.4019, 0.7733], ["Zr", 0.1225, 0.0159, 0.7487], ["Zr", 0.1577, 0.3514, 0.9103], ["O", 0.9315, 0.7507, 0.8053], ["Zr", 0.8454, 0.9249, 0.6922], ["O", 0.6454, 0.0684, 0.8799], ["O", 0.7319, 0.8953, 0.641], ["Zr", 0.1014, 0.0791, 0.9173], ["O", 0.7197, 0.1699, 0.771], ["O", 0.1428, 0.6482, 0.4645], ["O", 0.3844, 0.1364, 0.635], ["Zr", 0.6242, 0.6719, 0.5354], ["Ta", 0.8635, 0.0999, 0.7825], ["O", 0.8953, 0.0418, 0.6474], ["O", 0.6181, 0.6312, 0.4616], ["O", 0.8915, 0.3684, 0.9776]]}, "structure_after_r2scan": {"lattice_angstrom": [[11.592, 0.0, 0.0], [0.0, 11.592, 0.0], [0.0, 0.0, 32.774]], "sites_fractional": [["Ge", 0.0341, 0.0152, 0.4469], ["Ge", 0.227, 0.2382, 0.4401], ["Ge", 0.0404, 0.53, 0.4508], ["Ge", 0.2264, 0.7552, 0.4418], ["Ge", 0.525, 0.0058, 0.4569], ["Ge", 0.7126, 0.2351, 0.441], ["Ge", 0.5371, 0.5181, 0.4398], ["Ge", 0.7301, 0.7604, 0.4474], ["Ge", 0.1226, 0.3839, 0.3984], ["Sn", 0.3872, 0.1128, 0.4021], ["Ge", 0.1189, 0.8796, 0.3958], ["Sn", 0.3739, 0.6289, 0.4018], ["Ge", 0.6252, 0.3748, 0.3932], ["Sn", 0.8763, 0.1215, 0.4039], ["Ge", 0.6151, 0.8841, 0.3985], ["Sn", 0.8728, 0.625, 0.4048], ["Ge", 0.9998, 0.2553, 0.3557], ["Ge", 0.2485, 0.998, 0.354], ["Ge", 0.9977, 0.7512, 0.3548], ["Ge", 0.2488, 0.4984, 0.3542], ["Ge", 0.4979, 0.2514, 0.3532], ["Ge", 0.748, 0.9955, 0.3552], ["Ge", 0.5034, 0.7549, 0.3543], ["Ge", 0.7532, 0.4978, 0.3537], ["Ge", 0.125, 0.125, 0.311], ["Ge", 0.375, 0.375, 0.311], ["Ge", 0.125, 0.625, 0.311], ["Ge", 0.375, 0.875, 0.311], ["Ge", 0.625, 0.125, 0.311], ["Ge", 0.875, 0.375, 0.311], ["Ge", 0.625, 0.625, 0.311], ["Ge", 0.875, 0.875, 0.311], ["Ge", 0.0041, 0.9959, 0.2682], ["Ge", 0.2459, 0.2541, 0.2682], ["Ge", 0.0041, 0.4959, 0.2682], ["Ge", 0.2459, 0.7541, 0.2682], ["Ge", 0.5041, 0.9959, 0.2682], ["Ge", 0.7459, 0.2541, 0.2682], ["Ge", 0.5041, 0.4959, 0.2682], ["Ge", 0.7459, 0.7541, 0.2682], ["Ge", 0.125, 0.375, 0.2225], ["Sn", 0.375, 0.125, 0.2225], ["Ge", 0.125, 0.875, 0.2225], ["Sn", 0.375, 0.625, 0.2225], ["Ge", 0.625, 0.375, 0.2225], ["Sn", 0.875, 0.125, 0.2225], ["Ge", 0.625, 0.875, 0.2225], ["Sn", 0.875, 0.625, 0.2225], ["Ge", 0.0041, 0.2541, 0.1768], ["Ge", 0.2459, 0.9959, 0.1768], ["Ge", 0.0041, 0.7541, 0.1768], ["Ge", 0.2459, 0.4959, 0.1768], ["Ge", 0.5041, 0.2541, 0.1768], ["Ge", 0.7459, 0.9959, 0.1768], ["Ge", 0.5041, 0.7541, 0.1768], ["Ge", 0.7459, 0.4959, 0.1768], ["Ge", 0.125, 0.125, 0.1341], ["Ge", 0.375, 0.375, 0.1341], ["Ge", 0.125, 0.625, 0.1341], ["Ge", 0.375, 0.875, 0.1341], ["Ge", 0.625, 0.125, 0.1341], ["Ge", 0.875, 0.375, 0.1341], ["Ge", 0.625, 0.625, 0.1341], ["Ge", 0.875, 0.875, 0.1341], ["Ge", 0.0086, 0.9911, 0.0905], ["Ge", 0.2411, 0.2585, 0.0911], ["Ge", 0.9896, 0.5081, 0.0917], ["Ge", 0.2643, 0.7347, 0.0937], ["Ge", 0.496, 0.006, 0.0933], ["Ge", 0.7552, 0.2449, 0.0896], ["Ge", 0.5139, 0.4862, 0.0905], ["Ge", 0.744, 0.7563, 0.0895], ["Ge", 0.1098, 0.3818, 0.0507], ["Sn", 0.3655, 0.127, 0.0441], ["Ge", 0.1446, 0.8627, 0.0537], ["Sn", 0.3906, 0.605, 0.0412], ["Ge", 0.6326, 0.363, 0.0429], ["Sn", 0.8823, 0.114, 0.0401], ["Ge", 0.616, 0.8857, 0.0501], ["Sn", 0.8614, 0.6271, 0.0375], ["Ge", 0.9954, 0.2748, 0.0011], ["Ge", 0.2709, 0.9583, 0.0045], ["Ge", 0.0421, 0.7351, 0.0079], ["Ge", 0.2174, 0.5105, 0.0062], ["Ge", 0.5208, 0.2266, 1.0], ["Ge", 0.7133, 0.0124, 0.0002], ["Ge", 0.486, 0.7783, 0.0071], ["Ge", 0.767, 0.4575, 0.9932], ["O", 0.2955, 0.5801, 0.8231], ["Ta", 0.6354, 0.3944, 0.5216], ["O", 0.9416, 0.5123, 0.5958], ["Ta", 0.7066, 0.4034, 0.8865], ["O", 0.1569, 0.0537, 0.6911], ["O", 0.9387, 0.037, 0.7373], ["Zr", 0.7935, 0.1053, 0.9009], ["Ta", 0.6397, 0.7438, 0.6502], ["O", 0.4811, 0.4907, 0.9877], ["O", 0.0833, 0.2605, 0.5624], ["O", 0.0601, 0.5911, 0.8504], ["O", 0.1982, 0.4839, 0.5529], ["O", 0.3557, 0.6794, 0.7463], ["O", 0.2555, 0.3063, 0.4877], ["O", 0.1143, 0.0352, 0.6055], ["O", 0.499, 0.1869, 0.7556], ["O", 0.5316, 0.5029, 0.5645], ["O", 0.3193, 0.4559, 0.6415], ["O", 0.3814, 0.8693, 0.9834], ["Zr", 0.0784, 0.6449, 0.9118], ["O", 0.7391, 0.709, 0.6937], ["O", 0.71, 0.9669, 0.7295], ["O", 0.2346, 0.7007, 0.6731], ["O", 0.9697, 0.808, 0.7047], ["O", 0.2673, 0.4429, 0.9606], ["O", 0.6158, 0.8129, 0.8889], ["O", 0.0929, 0.2401, 0.9615], ["O", 0.8358, 0.9317, 0.8793], ["O", 0.6199, 0.1223, 0.9809], ["O", 0.1884, 0.2258, 0.6395], ["Zr", 0.8809, 0.5728, 0.8282], ["O", 0.1301, 0.6771, 0.5946], ["Zr", 0.7222, 0.5506, 0.7244], ["Ta", 0.2618, 0.74, 0.615], ["O", 0.291, 0.8933, 0.6496], ["O", 0.5983, 0.271, 0.5549], ["O", 0.4094, 0.2294, 0.8272], ["O", 0.5472, 0.9577, 0.8112], ["O", 0.7384, 0.323, 0.4842], ["O", 0.1323, 0.13, 0.4566], ["O", 0.3853, 0.6432, 0.6053], ["O", 0.129, 0.3662, 0.8489], ["O", 0.6749, 0.3807, 0.7403], ["Ta", 0.6, 0.3058, 0.7802], ["O", 0.757, 0.2703, 0.9138], ["O", 0.566, 0.5947, 0.7439], ["O", 0.0546, 0.4825, 0.9228], ["Zr", 0.8924, 0.8565, 0.5134], ["Ta", 0.7795, 0.0246, 0.6058], ["O", 0.7119, 0.4944, 0.9432], ["Ta", 0.2163, 0.3302, 0.5428], ["O", 0.8568, 0.8572, 0.4517], ["O", 0.279, 0.8498, 0.479], ["O", 0.0352, 0.5592, 0.6817], ["O", 0.1104, 0.6146, 0.7654], ["Zr", 0.0117, 0.1803, 0.6114], ["O", 0.0289, 0.8005, 0.9584], ["Ta", 0.2325, 0.047, 0.6429], ["O", 0.4852, 0.7611, 0.5272], ["Ta", 0.9416, 0.4661, 0.6504], ["Zr", 0.0412, 0.5764, 0.5516], ["O", 0.4994, 0.7924, 0.6688], ["O", 0.6615, 0.3509, 0.8307], ["Zr", 0.099, 0.7004, 0.7134], ["O", 0.4339, 0.0464, 0.5479], ["O", 0.2426, 0.6651, 0.8991], ["Zr", 0.3278, 0.2541, 0.7713], ["O", 0.0146, 0.4773, 0.4995], ["O", 0.8664, 0.3993, 0.8599], ["Zr", 0.6645, 0.6777, 0.9219], ["O", 0.0221, 0.2185, 0.8872], ["O", 0.3382, 0.2856, 0.7075], ["O", 0.8598, 0.1548, 0.5851], ["O", 0.6191, 0.1288, 0.4615], ["O", 0.0629, 0.936, 0.8037], ["Ta", 0.4322, 0.4427, 0.9378], ["O", 0.2399, 0.1786, 0.9008], ["Zr", 0.3806, 0.8904, 0.5262], ["Ta", 0.4411, 0.5749, 0.778], ["O", 0.325, 0.3801, 0.8943], ["O", 0.5469, 0.3764, 0.8971], ["O", 0.6297, 0.0802, 0.6081], ["Zr", 0.4038, 0.2123, 0.886], ["O", 0.3983, 0.8211, 0.8621], ["O", 0.8346, 0.9536, 0.806], ["Zr", 0.3557, 0.8159, 0.7076], ["O", 0.4922, 0.3328, 0.6298], ["O", 0.5041, 0.6369, 0.8245], ["O", 0.8117, 0.9291, 0.5623], ["O", 0.3382, 0.2785, 0.5741], ["Ta", 0.9525, 0.8708, 0.8387], ["O", 0.9839, 0.2055, 0.7879], ["Ta", 0.1424, 0.5051, 0.8058], ["O", 0.0551, 0.9347, 0.8854], ["Zr", 0.5669, 0.0227, 0.7561], ["O", 0.8046, 0.7427, 0.948], ["O", 0.1946, 0.8529, 0.7334], ["O", 0.227, 0.1192, 0.7716], ["O", 0.4714, 0.5915, 0.908], ["O", 0.9858, 0.4392, 0.799], ["O", 0.7504, 0.9581, 0.9514], ["O", 0.1885, 0.9979, 0.9629], ["Ta", 0.5322, 0.9406, 0.8676], ["O", 0.5738, 0.7224, 0.9691], ["Ta", 0.3322, 0.2968, 0.6524], ["O", 0.2839, 0.8505, 0.5728], ["O", 0.516, 0.4294, 0.4842], ["O", 0.4244, 0.0386, 0.892], ["O", 0.7995, 0.478, 0.6736], ["Ta", 0.4723, 0.4996, 0.6178], ["O", 0.9757, 0.3103, 0.6504], ["O", 0.4341, 0.9515, 0.7302], ["O", 0.7282, 0.5206, 0.5322], ["O", 0.4631, 0.4075, 0.7774], ["O", 0.4529, 0.2733, 0.9537], ["O", 0.8514, 0.1596, 0.8429], ["O", 0.6612, 0.7183, 0.5933], ["Ta", 0.3784, 0.6664, 0.8669], ["O", 0.737, 0.5703, 0.8709], ["O", 0.9695, 0.7156, 0.5295], ["O", 0.9363, 0.0435, 0.9402], ["O", 0.7265, 0.7745, 0.5034], ["O", 0.9459, 0.7487, 0.8877], ["Zr", 0.4914, 0.1648, 0.585], ["O", 0.0142, 0.9686, 0.4969], ["O", 0.8049, 0.566, 0.7745], ["O", 0.5776, 0.5733, 0.6517], ["Ta", 0.8956, 0.8708, 0.9297], ["Ta", 0.9779, 0.2952, 0.8375], ["O", 0.1306, 0.6249, 0.9838], ["O", 0.229, 0.3963, 0.7759], ["Zr", 0.1191, 0.004, 0.7505], ["Zr", 0.1567, 0.346, 0.9125], ["O", 0.9161, 0.7368, 0.8111], ["Zr", 0.8459, 0.9227, 0.6958], ["O", 0.6425, 0.06, 0.8804], ["O", 0.7327, 0.8879, 0.645], ["Zr", 0.1039, 0.0725, 0.9187], ["O", 0.7055, 0.1626, 0.7755], ["O", 0.1384, 0.6446, 0.4642], ["O", 0.3836, 0.1279, 0.6369], ["Zr", 0.6251, 0.6677, 0.5376], ["Ta", 0.8529, 0.0988, 0.7852], ["O", 0.8926, 0.0381, 0.6506], ["O", 0.6218, 0.6298, 0.4617], ["O", 0.886, 0.3676, 0.9812]]}, "definitions": "The barrier for holes is the channel's valence edge less the insulator's, and that for electrons is the insulator's conduction edge less the channel's. By our own rule, the glass's valence edge passes over one filled level for every 20 anions, which in oxides usually puts it 0.2 to 0.7 eV under the highest, and with nitrogen can put it further. Its conduction edge passes over up to as many empty levels that are spread over fewer than ten atoms.", "notes_on_the_results": {"caveats": ["The channel has next to no gap in this calculation, and any that the real one has would lower the barrier for electrons."]}, "run_times": ["r²SCAN and HSE06 on the channel's crystal in our DFT code (8 atoms): 55 s on 16 vCPUs (Intel Xeon).", "melt, quench and vibrations of the glass with PET-MAD, 6 runs (104 atoms): 978 to 2,252 s each on 4 vCPUs (AMD EPYC, Intel Xeon).", "r²SCAN relaxation of the glass in our DFT code, 6 runs (104 atoms): 138 to 628 s each on 16 vCPUs (AMD EPYC, Intel Xeon).", "levels of the glass in our DFT code, once with HSE06 and twice with dielectric-dependent PBE0, 6 runs (104 atoms): 210 to 450 s each on 16 vCPUs (AMD EPYC).", "melt and quench of the insulator on the channel with PET-MAD, 10 runs (234 atoms): 643 to 1,625 s each on 16 vCPUs (AMD EPYC, Intel Xeon).", "r²SCAN relaxation of the stack in our DFT code, 10 runs (234 atoms): 294 to 571 s each on 16 vCPUs (AMD EPYC, Intel Xeon)."]}